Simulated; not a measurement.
{"formula": "AgInS2", "space_group": "P3m1", "property": "optical response and colour of a metal", "method": {"name": "r²SCAN+rVV10", "program": "dft", "known_error": "In our tests on 21 metals, its reflectance near 633 nm missed the measured one by 4 percentage points in the median, but by 19 to 28 in copper, TiN and AuAl₂, and in an earlier test by 38 in VN."}, "notes": ["The spectrum is that of independent particles, without local fields or spin–orbit coupling. The free electrons' damping isn't calculated, but taken as 0.1 eV. The transitions between bands are smeared by 0.1 eV, and their lifetimes, which would smooth peaks and dips, are left out.", "A reflectance is a flat surface's at normal incidence, and the colour is that of its mirror reflection in daylight. They and ε are means over polarisations. The film is free-standing and has that mean ε, and the sunlight is AM1.5G. The sphere is far smaller than the wavelength, and a value for a range is a mean over photon energy.", "r²SCAN+rVV10 puts the filled d bands of Ag too high, so any transitions from them begin too low, in a true metal by some tenths of an eV.", "The remaining notes are on the crystal's structure and ground state.", "r²SCAN+rVV10 puts Cu's and Ag's filled d levels too high, so such a compound's gap is typically 0.6 to 1.1 eV too narrow, and can close."], "caution": "Some of these results are doubtful; see the notes after them.", "structure": {"cell": {"a": 4.083, "c": 6.771}, "sites": [["Ag", "1a", 0, 0, 0], ["In", "1b", "1/3", "2/3", 0.4651], ["S", "1a", 0, 0, 0.6197], ["S", "1b", "1/3", "2/3", 0.1148]], "relaxed_in": "r²SCAN+rVV10", "starting_structure": "a calculated one from the Materials Project"}, "values": {"unscreened_plasma_energy_of_free_electrons_eV": null, "polarisation_of_plasmon_and_onset": "none, as they are those of the mean ε", "lowest_plasmon_eV": null, "interband_onset_eV": null, "reflectance_percent": {"450 nm": 24, "550 nm": 21, "633 nm": 21, "650 nm": 20}, "permittivity_at_633_nm": {"ε1": 6.9, "ε2": 1.5}, "interband_ε2": {"0.5 eV": 5.1, "0.75 eV": 3.3, "1 eV": 1.5, "1.25 eV": 1.3, "1.5 eV": 1.4, "2 eV": 1.5, "3 eV": 3.4, "5 eV": 5.8}, "colour_CIELAB": {"L*": 53, "a*": 1, "b*": -5, "C*": 5}, "sunlight_absorbed_by_an_opaque_piece_percent": 79, "daylight_through_a_10_nm_film_percent": 77, "width_of_hyperbolic_range_eV": 0.0, "absorption_of_a_small_sphere_in_water_um2_per_um3": {"400 to 700 nm": 3.9, "700 to 1350 nm": 2.0}, "mean_interband_ε2_from_800_to_2500_nm": 2.3}, "ground_state": {"method": "r²SCAN+rVV10", "program": "dft", "energy_above_hull_meV_per_atom": 112, "magnetic_order": "none"}, "notes_on_the_results": {"notes": ["In this method it is a semimetal, whose few free carriers depend on how the Fermi level is smeared. Their plasma energy comes out about 0.7 eV (0.8 across c and 0.6 along c), which is too rough to count as a value, and the plasmon gets none either.", "Up to 8 eV, the mean ε₂ of the transitions between bands has local peaks of 6.8 at 4.4 eV, 8.3 at 5.2 eV and 7.1 at 7.3 eV. It is already over 1 at 0.3 eV, the lowest energy that is looked at, so no onset is given.", "At 633 nm, depending on the polarisation, it reflects 19% across c and 24% along c, a contrast of 5 points.", "Between 0.5 and 5 eV, a small sphere of it in water absorbs with its most prominent peak at 4.60 eV, where its cross-section for each volume is 29 μm² per μm³ and ε is 1.7 + 7.7i for the polarisation that absorbs most. The sphere's plasmon needs ε₁ near −3.5 and a small ε₂.", "From 6.20 eV to 6.48 eV, ε₁ is negative for one polarisation and positive for another, and that is the widest of several such stretches. But to count as hyperbolic it has to be larger in size than ε₂ in both, and no such range is 0.05 eV wide. Within that stretch it comes nearest at 6.32 eV, where ε is 3.2 + 6.4i across c and −1.2 + 6.5i along c.", "The remaining notes are on the crystal's structure and ground state.", "The crystal lies 112 meV per atom above another structure of this formula, a measured one (COD 1509402) in space group I-42d."]}, "run_times": {"this_property": ["r²SCAN+rVV10 single point with independent-particle optics (4 atoms, 756 k-points, 51 bands, k·p interpolation between the k-points): 33 s on 4 vCPUs (AMD EPYC)."]}}